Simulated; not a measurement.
{"formula": "Cu3VTe2Se2", "space_group": "Cmm2", "property": "lattice thermal conductivity", "of": {"temperature_K": 300}, "method": {"name": "the phonons' Boltzmann equation with three-phonon, four-phonon and isotope scattering, and wave-like tunnelling between branches, on forces from r²SCAN", "program": "The DFT code, phono3py 4.13 and FourPhonon 1.3, with our own scripts for the force constants", "known_error": "In our test of r²SCAN near 300 K on 44 crystals that are bonded in three dimensions, it lay typically 13% above single crystals' measured values and 50% above polycrystals', and one in ten was off by a factor of 2."}, "notes": ["Te and Se are ordered here on sites with like surroundings, over which a real sample may mix them at random. The conductivity is the ordered model's. Scattering by disorder is left out, so the disordered alloy's may be several times lower, above all where it mixes unlike masses.", "The conductivity is a mean over directions, for the perfect lattice as it is at 0 K, whether or not that survives to this temperature.", "The force constants were fitted to the forces in 178 randomly displaced supercells, with Born charges found by perturbation theory with r²SCAN.", "The strongest bonds set the cubic forces' share, which says little of a loosely held atom.", "The carriers' medians are weighted by the heat that each mode carries, and that of the free path needn't be the product of the other two. These medians follow whichever modes still carry the heat, so more scattering can raise them.", "Branches are counted from the lowest at each wavevector.", "The phonons' mesh has 1,386 wavevectors, and a listed mode's share of the heat is that of all its equivalent wavevectors together. The modes nearest Γ also stand for the longer waves that the mesh misses, so their shares, and those of the lowest frequencies, depend on the mesh.", "Tunnelling between branches is in the conductivity, and is left out of the shares of the heat and of the medians.", "The grains' walls are taken to scatter every phonon. The values by axis within one grain include tunnelling.", "An element's sites are numbered in the order in which the structure lists them.", "Wavevectors q are in the reciprocal axes of the conventional cell.", "The values leave out spin–orbit coupling.", "The remaining notes are on the crystal's structure and ground state.", "r²SCAN puts Cu's and Ag's filled d levels too high, so such a compound's gap is typically 0.6 to 1.1 eV too narrow, and can close."], "values": {"conductivity_W_per_m_K": 6.1, "conductivity_by_axis_W_per_m_K": {"a": 6.4, "b": 6.1, "c": 5.8}, "isotopically_pure_conductivity_W_per_m_K": 6.2, "conductivity_in_100_nm_grains_W_per_m_K": 3.1, "conductivity_by_axis_within_one_100_nm_grain_W_per_m_K": {"a": 3.4, "b": 3.1, "c": 2.9}, "frequency_below_which_heat_is_carried_in_100_nm_grains_cm-1": {"50%": 45, "90%": 94}, "percent_of_heat_by_the_lowest_three_branches_in_100_nm_grains": 77, "lattice_thermal_diffusivity_mm2_per_s": 3.7, "isochoric_heat_capacity_MJ_per_m3_K": 1.65, "heat_carriers": {"median_free_path_nm": 97, "median_speed_km_per_s": 1.7, "median_lifetime_ps": 47, "percent_of_heat_capacity_that_carries_half_the_heat": 1.1}, "frequency_below_which_heat_is_carried_cm-1": {"50%": 36, "90%": 67}, "percent_of_heat_by_frequency_cm-1": {"0 to 20": 22, "20 to 30": 20, "30 to 40": 17, "40 to 50": 16, "50 to 60": 10, "60 to 70": 6, "70 to 80": 3, "80 to 90": 0, "90 to 100": 1, "over 100": 4}, "percent_of_heat_by_branch": {"1": 25, "2": 30, "3": 32, "4": 4, "5": 2, "6": 1, "7 to 24": 6}, "modes_that_carry_the_most_heat": [{"branch": 3, "at": "q = (1/9, 1/7, 1/11)", "equivalent_wavevectors": 8, "frequency_cm-1": 30, "speed_km_per_s": 3.0, "lifetime_ps": 80, "percent_of_heat": 2.2}, {"branch": 3, "at": "q = (0, 0, 1/11)", "equivalent_wavevectors": 2, "frequency_cm-1": 18, "speed_km_per_s": 3.3, "lifetime_ps": 180, "percent_of_heat": 2.0}, {"branch": 3, "at": "q = (1/9, 0, 1/11)", "equivalent_wavevectors": 4, "frequency_cm-1": 24, "speed_km_per_s": 3.2, "lifetime_ps": 110, "percent_of_heat": 1.9}, {"branch": 3, "at": "q = (0, 1/7, 1/11)", "equivalent_wavevectors": 4, "frequency_cm-1": 26, "speed_km_per_s": 3.1, "lifetime_ps": 110, "percent_of_heat": 1.9}, {"branch": 3, "at": "q = (0, 1/7, 0)", "equivalent_wavevectors": 2, "frequency_cm-1": 19, "speed_km_per_s": 3.2, "lifetime_ps": 160, "percent_of_heat": 1.8}, {"branch": 2, "at": "q = (1/9, 0, 1/11)", "equivalent_wavevectors": 4, "frequency_cm-1": 15, "speed_km_per_s": 2.0, "lifetime_ps": 250, "percent_of_heat": 1.7}, {"branch": 3, "at": "q = (1/9, 1/7, 0)", "equivalent_wavevectors": 4, "frequency_cm-1": 25, "speed_km_per_s": 3.3, "lifetime_ps": 81, "percent_of_heat": 1.5}, {"branch": 2, "at": "q = (1/9, 1/7, 1/11)", "equivalent_wavevectors": 8, "frequency_cm-1": 19, "speed_km_per_s": 2.0, "lifetime_ps": 120, "percent_of_heat": 1.4}], "heat_capacity_weighted_anharmonic_linewidth_percent_of_frequency": 1.1, "cubic_forces_at_classical_thermal_displacements_percent_of_harmonic": 20, "four_phonon_percent_of_heat_carrying_phonons_scattering": 10, "tunnelling_percent_of_conductivity": 1}, "structure": {"cell": {"a": 8.005, "b": 8.27, "c": 5.734}, "sites": [["Cu", "2a", 0, 0, 0], ["Cu", "4c", 0.25, 0.25, 0.4843], ["V", "2a", 0, 0, 0.4897], ["Te", "4d", 0.2613, 0, 0.7469], ["Se", "4e", 0, 0.2317, 0.2541]], "relaxed_in": "r²SCAN", "starting_structure": "a calculated one from the Materials Project"}, "ground_state": {"method": "r²SCAN", "program": "dft", "energy_above_hull_meV_per_atom": 2, "magnetic_order": "none"}, "notes_on_the_results": {"notes": ["The conductivity would be 13% higher without four-phonon scattering, and 1% lower in the relaxation-time approximation.", "Our own correction for the longest sound waves, which phono3py's mesh samples poorly, gives 11% of the conductivity.", "By the fitted force constants, the lowest optical mode at Γ is 66 cm⁻¹, with 49% of its kinetic energy on Te, 41% on Cu (24% on Cu2 and 17% on Cu1) and 10% on Se; and the lowest mode of the waves that double the cell, at q = (0, 0, 1/2), is 36 cm⁻¹, moving the atoms mostly along b, with 51% of its kinetic energy on Te, 29% on Cu (28% on Cu2) and 14% on Se. Under 40 cm⁻¹ the fit can be off by tens of cm⁻¹, and can hide a weak instability. A mode can be low because its atoms are heavy, so these shares needn't show which atom is held most loosely.", "A separate calculation of its harmonic spectrum, by frozen waves, found no imaginary mode at its own wavevectors."]}, "run_times": {"this_property": ["Drawing of randomly displaced supercells: 2 s on 4 vCPUs (AMD EPYC).", "r²SCAN single point, 62 runs: from 7 s (32 atoms, 12 k-points) to 35 s (40 atoms, 9 k-points) on 16 vCPUs, summing to 13 min.", "r²SCAN single point, 120 runs: from 25 s (24 atoms, 2×2×2 k-mesh) to 95 s (40 atoms, 6 k-points) on 4 vCPUs (Intel Xeon), summing to 97 min.", "r²SCAN DFPT permittivity and Born charges with their ground state (8 atoms, 128 k-points, further k-points of its own for the field's response): 39 s on 16 vCPUs (Intel Xeon).", "phono3py and FourPhonon, phonon Boltzmann transport with three-phonon scattering and randomly sampled four-phonon processes, after a fit of force constants to given forces (8 atoms, 1,386 three-phonon q-points): 4.8 min on 16 vCPUs (Intel Xeon).", "Together these used 11 vCPU-hours."]}}